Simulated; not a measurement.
{"formula": "Fe2Co", "space_group": "P-3m1", "property": "magnetic moments under pressure", "method": {"name": "r²SCAN, from cells of slightly less and more volume with the shape and atoms relaxed, at 0 K", "program": "dft", "known_error": "In our tests of r²SCAN on three strongly magnetic metals, the net moment's fall with pressure was within 12% of the measured one in two of them, but three times too small in YFe₂, and in 29 crystals whose d ln m/d ln V was 1 or more, another meta-GGA found no magnetic order in half, and typically differed by a factor of two in the rest."}, "notes": ["The remaining notes are on the crystal's structure and ground state.", "r²SCAN puts the magnetic metals Cr, Fe and Co too low in energy beside many of their compounds, so one that has been made can seem unstable, most of all where that element is among its competing phases.", "r²SCAN can give a metal moments that are too large, or that the real one lacks, and can choose the wrong order."], "caution": "The crystal's structure or ground state is in some doubt; see the notes after the results.", "values": {"log_moment_slope_with_log_volume": 0.45, "hydrostatic_bulk_modulus_GPa": 193}, "structure": {"cell": {"a": 4.008, "c": 2.471}, "sites": [["Fe", "2d", "1/3", "2/3", 0.3215], ["Co", "1a", 0, 0, 0]], "relaxed_in": "r²SCAN", "starting_structure": "a calculated one from the Alexandria database"}, "ground_state": {"method": "r²SCAN", "program": "dft", "energy_above_hull_meV_per_atom": 49, "magnetic_order": "ferromagnetic"}, "notes_on_the_results": {"notes": ["With 2% less and more volume (steps of 0.02 in ln V), and the shape and atoms relaxed, in the same magnetic order, the pressure changes by +4.02 and −3.69 GPa, which is a bulk modulus of 193 GPa. Each 1% of volume changes a by 0.33% and c by 0.35%.", "The integral of the spin density's size, which is 2.73 μB per atom, changes by −0.93% when squeezed and by +0.89% when stretched, so d ln m/d ln V is 0.45. The net moment changes by −0.053 and +0.049 μB per formula unit.", "The remaining notes are on the crystal's structure and ground state.", "Another structure of this formula, one from Alexandria in space group Cmmm, lies 47 meV per atom below the crystal."]}, "run_times": {"this_property": ["r²SCAN relaxation in a fixed cell, 5 runs (3 atoms, 6,561 k-points, spin-polarised): from 13 s (1 step) to 41 s (3 steps) on 16 vCPUs, summing to 98 s."]}}